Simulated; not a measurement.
{"material": "amorphous Zr₆₃Ti₂₇Al₁₀", "family": "amorphous metals", "design": {"base": "Zr", "second": "Al", "second_percent": 10, "third": "Ti", "third_percent": 27, "fourth": null, "fourth_percent": 0}, "nominal_atomic_percent": {"Al": 10.0, "Ti": 27.0, "Zr": 63.0}, "method": "One cell of this glass, which learned potentials quenched from the melt and DFT then relaxed. One cell's values scatter about the glass's. So fast a quench leaves more disorder than a real glass has, and the composition may really crystallise or unmix. VASP then calculated the cells in r²SCAN at one k-point, without spin. A cell counts as relaxed if no force is over 0.15 eV/Å. A learned potential proposes how the ions follow a strain, and directions in which it slides are pinned. That can leave one cell's modulus a fifth too high. The moduli are Voigt's averages, an upper bound. Neighbours are counted within the mean of their solid-angle shells, and their means are over the atoms. The mean bond length is over all those pairs. The check against measurements used each kind of bond's median instead, and not this mean. The formation energy is from the elements' crystals and molecules, whose runs had their own cutoff and k-meshes, with no correction.", "check_against_measurements": {"summary": "Against measurements on amorphous metals, this method's mean error, and its root-mean-square error in a change, were: density 3% high and 9% (31 cases); Young's modulus 9% low and 17% (58 cases, and 2 with no value). Over amorphous materials of all sorts, they were 1% high and 2% for 50 bond lengths, and 1% high and 13% for 53 coordination numbers. No formation energy or thermal conductivity was compared. Magnetisations were compared almost only for alloys rich in Fe, Co and Ni. The spins start parallel, so a dilute alloy can keep a moment here and really be no ferromagnet, as Co₄₅Y₅₅ did, with 0.12 T.", "properties": {"density": {"bar": "missed, with an error in a change of 9%, against a bar of 5.5% and 80% for predicting no change", "least_change_taken_as_resolved": "10%"}, "Young's modulus": {"bar": "missed, with an error in a change of 17% (20% among films), against a bar of 11% and 81% for predicting no change", "least_change_taken_as_resolved": "22%"}}}, "atoms_in_the_cell": {"Al": 10, "Ti": 27, "Zr": 63}, "density_g_per_cm3": 5.781, "youngs_modulus_gpa": null, "mean_coordination": 12.0, "mean_bond_length_angstrom": 3.127, "formation_energy_ev_per_atom": 0.023, "bulk_modulus_gpa": null, "shear_modulus_gpa": null, "failures": [], "structure_from_the_learned_potential": {"cubic_cell_side_angstrom": 12.806, "positions_angstrom": {"Al": [[5.51, 7.196, 6.267], [4.451, 12.463, 4.168], [1.001, 1.351, 7.341], [11.065, 1.775, 10.985], [8.621, 9.109, 10.504], [5.171, 4.523, 3.158], [8.85, 6.201, 1.081], [4.459, 5.725, 11.55], [6.8, 3.047, 8.169], [3.518, 8.274, 7.762]], "Ti": [[9.787, 6.063, 5.522], [1.415, 3.257, 5.309], [3.525, 0.022, 6.674], [12.107, 9.842, 7.882], [9.087, 3.56, 6.769], [4.52, 10.882, 8.425], [0.574, 12.594, 1.843], [7.845, 5.918, 7.802], [11.249, 2.273, 8.221], [11.551, 2.919, 5.64], [9.534, 11.004, 8.577], [6.029, 1.001, 6.345], [12.458, 2.837, 2.986], [1.999, 5.026, 12.584], [11.968, 12.368, 6.454], [5.845, 1.421, 2.465], [12.35, 7.362, 9.46], [0.917, 2.006, 10.057], [2.962, 1.244, 11.774], [12.602, 10.885, 4.052], [2.193, 2.817, 2.56], [3.217, 3.573, 10.436], [0.561, 12.588, 11.832], [7.114, 11.377, 7.265], [11.282, 9.595, 10.373], [2.463, 10.714, 3.513], [8.458, 1.651, 12.068]], "Zr": [[9.373, 8.901, 0.362], [7.29, 6.565, 10.958], [3.374, 0.233, 1.573], [10.906, 0.516, 4.036], [9.037, 0.67, 6.445], [2.064, 10.408, 0.355], [3.697, 2.744, 7.611], [10.337, 7.669, 3.126], [7.468, 9.027, 2.716], [7.569, 6.017, 3.765], [5.808, 0.939, 12.417], [9.749, 8.032, 8.15], [6.553, 8.721, 8.479], [0.606, 2.525, 0.125], [11.961, 12.345, 9.326], [0.921, 7.09, 7.161], [10.281, 6.714, 11.22], [4.304, 8.462, 10.59], [0.519, 8.349, 2.38], [10.13, 3.79, 0.035], [12.4, 4.623, 10.763], [11.139, 5.231, 7.691], [12.152, 5.506, 1.324], [7.514, 2.738, 4.37], [4.234, 3.45, 0.655], [2.233, 12.324, 9.293], [6.267, 3.551, 10.917], [1.084, 4.196, 8.038], [7.946, 8.413, 5.64], [2.212, 6.387, 9.879], [6.362, 9.148, 12.47], [1.385, 0.543, 4.467], [0.416, 7.605, 12.141], [6.964, 11.396, 10.343], [9.834, 10.671, 5.547], [11.051, 0.697, 0.892], [1.483, 9.518, 9.948], [4.841, 7.501, 3.548], [4.983, 10.017, 5.581], [12.664, 5.613, 4.504], [9.202, 4.007, 9.834], [1.796, 10.622, 6.618], [6.018, 4.519, 5.963], [5.876, 6.437, 1.076], [10.018, 4.103, 3.215], [5.102, 0.85, 9.383], [4.09, 2.389, 4.615], [2.314, 8.133, 4.861], [7.332, 12.016, 4.159], [4.246, 11.404, 11.535], [3.249, 7.745, 0.672], [8.672, 1.324, 2.174], [9.707, 11.762, 11.607], [2.407, 5.629, 2.692], [11.814, 8.425, 5.485], [10.031, 10.803, 2.561], [3.247, 5.417, 5.776], [7.423, 11.623, 1.017], [4.987, 5.585, 8.71], [11.997, 10.353, 0.343], [4.84, 10.397, 2.14], [8.522, 0.977, 9.316], [7.245, 3.753, 1.106]]}}, "structure_relaxed_by_dft": {"cubic_cell_side_angstrom": 12.805, "positions_angstrom": {"Al": [[5.499, 7.233, 6.337], [4.434, 12.414, 4.14], [1.037, 1.326, 7.326], [11.106, 1.815, 10.952], [8.649, 9.156, 10.498], [5.137, 4.561, 3.153], [8.865, 6.188, 1.075], [4.538, 5.692, 11.512], [6.776, 3.047, 8.148], [3.552, 8.324, 7.846]], "Ti": [[9.755, 5.975, 5.443], [1.41, 3.274, 5.353], [3.548, 0.009, 6.638], [12.182, 9.867, 7.875], [9.092, 3.548, 6.75], [4.514, 10.908, 8.449], [0.495, 12.594, 1.903], [7.825, 5.938, 7.776], [11.36, 2.306, 8.198], [11.511, 2.904, 5.558], [9.601, 11.016, 8.554], [6.03, 1.03, 6.376], [12.435, 2.812, 2.963], [2.017, 5.033, 12.456], [11.901, 12.362, 6.498], [5.82, 1.468, 2.438], [12.367, 7.328, 9.376], [1.053, 1.983, 10.015], [2.98, 1.229, 11.843], [12.676, 10.802, 4.132], [2.164, 2.736, 2.587], [3.276, 3.565, 10.423], [0.555, 12.588, 11.863], [7.111, 11.36, 7.252], [11.335, 9.562, 10.435], [2.508, 10.614, 3.56], [8.431, 1.67, 12.084]], "Zr": [[9.408, 8.866, 0.391], [7.352, 6.553, 10.986], [3.337, 0.222, 1.607], [10.939, 0.483, 4.041], [9.036, 0.667, 6.469], [2.056, 10.439, 0.374], [3.675, 2.734, 7.588], [10.341, 7.7, 3.135], [7.428, 9.084, 2.751], [7.548, 6.069, 3.701], [5.814, 0.863, 12.424], [9.729, 8.04, 8.131], [6.529, 8.735, 8.541], [0.65, 2.549, 0.124], [11.946, 12.303, 9.387], [1.037, 7.047, 7.162], [10.264, 6.676, 11.088], [4.253, 8.505, 10.766], [0.541, 8.33, 2.424], [10.038, 3.857, 12.73], [12.406, 4.598, 10.731], [11.15, 5.246, 7.577], [12.115, 5.453, 1.244], [7.486, 2.807, 4.374], [4.229, 3.464, 0.67], [2.191, 12.269, 9.267], [6.3, 3.516, 10.937], [1.089, 4.199, 8.112], [7.951, 8.367, 5.642], [2.322, 6.475, 9.863], [6.436, 9.24, 12.412], [1.378, 0.555, 4.454], [0.33, 7.573, 12.115], [6.994, 11.475, 10.244], [9.719, 10.692, 5.602], [11.047, 0.825, 0.86], [1.461, 9.505, 10.03], [4.811, 7.546, 3.599], [4.96, 10.006, 5.631], [12.662, 5.64, 4.473], [9.196, 3.988, 9.719], [1.852, 10.647, 6.601], [6.046, 4.579, 5.917], [5.862, 6.524, 1.052], [9.967, 4.052, 3.154], [5.044, 0.858, 9.396], [4.099, 2.361, 4.58], [2.245, 8.134, 4.936], [7.295, 12.111, 4.166], [4.24, 11.415, 11.517], [3.145, 7.681, 0.705], [8.656, 1.267, 2.179], [9.677, 11.757, 11.678], [2.311, 5.572, 2.648], [11.716, 8.368, 5.597], [10.04, 10.804, 2.659], [3.296, 5.41, 5.71], [7.455, 11.582, 1.091], [5.029, 5.536, 8.669], [11.98, 10.379, 0.39], [4.79, 10.361, 2.041], [8.59, 0.972, 9.34], [7.223, 3.787, 1.138]]}}, "notes_on_the_results": {"why_null": "Values of youngs_modulus_gpa, bulk_modulus_gpa and shear_modulus_gpa that aren't known to be sound are left out."}, "run_times": ["melt and quench on the learned potential PET-MAD-S 1.6, 6 runs (100 atoms): 5,993 to 9,766 s each on 4 vCPUs (AMD EPYC, Intel Xeon).", "r²SCAN relaxation in VASP, 6 runs (100 atoms): 1,562 to 2,986 s each on 16 vCPUs (AMD EPYC, Intel Xeon).", "r²SCAN elastic constants in VASP, 6 runs (100 atoms): 2,040 to 3,092 s each on 16 vCPUs (AMD EPYC, Intel Xeon)."]}